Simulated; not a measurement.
{"formula": "SrInTaO5", "space_group": "C2/c", "property": "Seebeck coefficient against doping and temperature", "of": {"carriers": "holes"}, "method": {"name": "Boltzmann equation at a constant relaxation time, on r²SCAN's bands with spin–orbit coupling", "program": "The DFT code and BoltzTraP2 26.3.1", "known_error": "In our only tests with gaps over 1 eV in r²SCAN, on three oxides and TiCoSb, whose gaps reach 2.2 eV, it fell short of all 14 measured coefficients, typically by a third."}, "notes": ["BoltzTraP2 interpolated the bands from 255 k-points that symmetry leaves distinct, and misses further points near the edges by about 1 meV.", "Each mass is that of one parabolic band with as many holes and the same conductivity or Seebeck coefficient.", "The values without an axis are for grains of all orientations side by side. In so low a symmetry the axes are the conductivity's principal ones, which are found anew at each doping and temperature.", "While one sign of carrier conducts, the coefficient depends on how the relaxation time changes with energy, and not on its length. The second set of values has scattering in proportion to the density of states, which in doped crystals missed measurements by more, nearly always falling short, and sometimes had the wrong sign.", "Doping only moves the Fermi level in the static crystal's bands, which is crude at 10²¹ per cm³. Phonon drag and polarons are left out, and whether the crystal can be so doped or so heated isn't calculated.", "The remaining notes are on the crystal's structure and ground state.", "In a wide-gap oxide of Ti, V, Nb, Ta, Mo or W, the gap in r²SCAN is typically 0 to 15% below the measured edge of absorption, by our tests."], "caution": "Some of these results are doubtful; see the notes after them.", "structure": {"cell": {"a": 7.091, "b": 9.601, "c": 7.678, "beta": 113.99}, "sites": [["Sr", "4e", 0, 0.3234, 0.25], ["In", "4e", 0, 0.6885, 0.25], ["Ta", "4a", 0, 0, 0], ["O", "4e", 0, 0.0516, 0.25], ["O", "8f", 0.0956, 0.196, 0.5801], ["O", "8f", 0.2068, 0.4515, 0.9198]], "relaxed_in": "r²SCAN", "starting_structure": "a guess, made by putting other elements into a known structure and scaling its cell"}, "values": {"net_doping_per_cm3": [1e+18, 1e+19, 1e+20, 1e+21], "seebeck_coefficient_microvolt_per_K": {"300 K": [692, 494, 298, 117], "600 K": [762, 564, 366, 171], "900 K": [796, 598, 400, 202]}, "seebeck_coefficient_with_scattering_by_density_of_states_microvolt_per_K": {"300 K": [644, 446, 253, 82], "600 K": [728, 530, 333, 146], "900 K": [775, 577, 379, 187]}, "seebeck_coefficient_by_axis_microvolt_per_K": {"best conducting": {"300 K": [694, 496, 299, 117], "600 K": [763, 565, 367, 173], "900 K": [798, 600, 402, 205]}, "second": {"300 K": [692, 494, 299, 130], "600 K": [773, 575, 377, 182], "900 K": [803, 604, 406, 206]}, "third": {"300 K": [687, 489, 291, 97], "600 K": [733, 534, 335, 132], "900 K": [763, 565, 366, 166]}}, "conductivity_over_relaxation_time_1e18_per_ohm_m_s": {"300 K": [0.0095, 0.095, 0.94, 8.7], "600 K": [0.0078, 0.078, 0.78, 7.1], "900 K": [0.0065, 0.065, 0.64, 6.0]}, "conductivity_over_relaxation_time_by_axis_1e18_per_ohm_m_s": {"best conducting": {"300 K": [0.018, 0.18, 1.7, 16], "600 K": [0.015, 0.15, 1.4, 13], "900 K": [0.012, 0.12, 1.2, 11]}, "second": {"300 K": [0.0073, 0.072, 0.71, 6.6], "600 K": [0.0063, 0.063, 0.62, 5.9], "900 K": [0.0054, 0.054, 0.54, 5.1]}, "third": {"300 K": [0.0038, 0.038, 0.37, 3.3], "600 K": [0.0027, 0.027, 0.26, 2.2], "900 K": [0.0019, 0.019, 0.19, 1.6]}}, "fermi_level_below_the_valence_band_top_eV": {"300 K": [-0.15, -0.09, -0.02, 0.06], "600 K": [-0.35, -0.23, -0.11, 0.03], "900 K": [-0.57, -0.39, -0.21, -0.01]}, "conductivity_mass_in_electron_masses": {"300 K": [3.0, 3.0, 3.0, 3.3], "600 K": [3.6, 3.6, 3.6, 3.9], "900 K": [4.3, 4.3, 4.4, 4.7]}, "seebeck_mass_in_electron_masses": {"300 K": [4.7, 4.7, 4.7, 4.4], "600 K": [4.0, 4.0, 4.0, 3.7], "900 K": [3.5, 3.5, 3.5, 3.3]}, "highest_power_factor_over_relaxation_time_1e10_W_per_m_K2_s": {"300 K": 13, "600 K": 21, "900 K": 24}, "doping_at_that_power_factor_per_cm3": {"300 K": 6e+20, "600 K": 9e+20, "900 K": 1e+21}, "seebeck_coefficient_at_that_power_factor_microvolt_per_K": {"300 K": 159, "600 K": 181, "900 K": 202}, "gap_of_these_bands_eV": 3.3}, "ground_state": {"method": "r²SCAN", "program": "dft", "energy_above_hull_meV_per_atom": 105, "magnetic_order": "none"}, "notes_on_the_results": {"notes": ["The bands have a gap of 3.30 eV, against a gap of 3.30 eV without spin–orbit coupling.", "Within 0.3 eV of their top, the valence bands have maxima at a point near k = (0.28, 0, −0.17) (2 valleys) and at a point near k = (0.53, 0, −0.5) (2 valleys, 0.18 eV lower). Here k is in the reciprocal axes of the conventional cell. Valleys with a barrier of under 15 meV between them count as one.", "The highest power factor is sought among the dopings of 10¹⁷ to 10²¹ per cm³ that give the coefficient the carriers' own sign, and leave the Fermi level within 0.5 eV of the gap. At 900 K it is still rising at one of those limits."]}, "run_times": {"this_property": ["r²SCAN+SOC single point with band energies, 3 runs (16 atoms, 45 k-points): from 10 s (bands at 53 k-points) to 83 s (bands at 170 k-points) on 16 vCPUs, summing to 2.1 min.", "BoltzTraP2, band interpolation and Boltzmann transport (16 atoms, 14 bands, 255 irreducible k-points): 5 s on 4 vCPUs (AMD EPYC).", "BoltzTraP2, band interpolation and search for valleys (16 atoms, 14 bands, 255 irreducible k-points): 2 s on 4 vCPUs (AMD EPYC).", "Together these used 35 vCPU-minutes."]}}